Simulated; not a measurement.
{"formula": "Tb5Ge3C", "space_group": "P6_3/mcm", "property": "phonon spectrum", "method": {"name": "harmonic phonons by finite displacements in r²SCAN", "program": "Our DFT code for the forces and phonopy 4.13 for the interpolation, with our own scripts for the force constants and sums", "known_error": "In our tests of r²SCAN, 11 of 136 crystals with a measured structure had an imaginary mode, and in 7 crystals whose lowest mode was at 20i to 73i cm⁻¹, VASP's lay within 9 cm⁻¹ of it."}, "notes": ["The force constants are from frozen waves at 4 distinct wavevectors, on a superlattice that is at least 13 Å across. The softest waves were calculated again with more k-points.", "The electrons are smeared by 0.15 eV, which weakens any anomaly that comes from the Fermi surface.", "The zone's boundary is listed only where a wave doubles the cell.", "In a metal an imaginary mode can depend on the functional: in our test on a compound without moments, one of about 70i cm⁻¹ in r²SCAN was a real 75 in PBEsol.", "The k-points can move a metal's low modes far: in our tests a denser mesh raised one by half in one metal, and made a large imaginary one real in another.", "The dispersion's lines are in the reciprocal axes of the conventional cell, and run from Γ up to the wave that doubles the primitive cell. A point with * is interpolated, which is least sure for the lowest branches, and can make a real mode imaginary.", "A negative frequency is an imaginary one.", "Our tests of these vibrations against measurement had no crystal with a partly filled 4f shell in the core.", "The remaining notes are on the crystal's structure and ground state.", "Tb is calculated as trivalent, with its 4f electrons held in the core, so their moment and levels are left out. Its PAW file is pslibrary's, regenerated with an added f projector that was set by agreement with VASP."], "caution": "Some of these results are doubtful; see the notes after them.", "values": {"has_imaginary_modes": true, "most_imaginary_frequency_cm-1": -25, "most_imaginary_at": "M", "highest_frequency_cm-1": 563, "optical_frequencies_at_gamma_cm-1": [-23, -23, 53, 68, 68, 71, 71, 78, 78, 82, 82, 85, 86, 91, 91, 91, 97, 97, 103, 105, 105, 111, 111, 116, 123, 123, 125, 125, 135, 136, 138, 141, 146, 150, 150, 155, 155, 159, 159, 162, 162, 169, 175, 181, 182, 367, 367, 393, 394, 394, 563], "frequencies_at_zone_boundary_cm-1": {"M": [-25, 38, 40, 41, 51, 56, 61, 61, 61, 71, 72, 76, 77, 78, 83, 83, 83, 91, 94, 98, 98, 101, 101, 109, 112, 115, 115, 117, 117, 119, 122, 132, 133, 141, 143, 144, 150, 154, 157, 161, 161, 162, 165, 169, 172, 173, 175, 177, 344, 360, 369, 374, 389, 561], "A": [4, 4, 4, 4, 54, 54, 54, 54, 70, 70, 72, 72, 72, 72, 92, 92, 94, 94, 94, 94, 95, 95, 105, 105, 105, 105, 117, 117, 129, 129, 129, 129, 129, 129, 142, 142, 148, 148, 148, 148, 160, 160, 160, 160, 167, 167, 179, 179, 359, 359, 359, 359, 504, 504], "L": [31, 31, 40, 40, 53, 53, 62, 62, 71, 71, 73, 73, 80, 80, 89, 89, 91, 91, 95, 95, 99, 99, 102, 102, 110, 110, 116, 116, 118, 118, 129, 129, 131, 131, 146, 146, 151, 151, 155, 155, 162, 162, 163, 163, 169, 169, 173, 173, 368, 368, 384, 384, 495, 495]}, "dispersion_cm-1": {"(ζ, 0, 0)": {"ζ = 0": [-23, -23, 0, 0, 0, 53, 68, 68, 71, 71, 77, 77, 82, 82, 85, 86, 91, 91, 91, 97, 97, 103, 105, 105, 111, 111, 116, 123, 123, 125, 125, 135, 136, 138, 141, 146, 150, 150, 155, 155, 159, 159, 162, 162, 169, 175, 181, 182, 367, 367, 393, 394, 394, 563], "ζ = 1/4*": [-24, 13, 25, 26, 46, 53, 66, 67, 68, 69, 71, 77, 79, 82, 83, 87, 88, 89, 92, 98, 99, 101, 107, 108, 110, 112, 114, 115, 120, 123, 124, 134, 136, 139, 139, 148, 149, 152, 156, 159, 161, 162, 164, 164, 168, 174, 178, 181, 364, 368, 370, 385, 391, 562], "ζ = 1/2": [-25, 38, 40, 41, 51, 56, 61, 61, 61, 71, 72, 76, 77, 78, 83, 83, 83, 91, 94, 98, 98, 101, 101, 109, 112, 115, 115, 117, 117, 119, 122, 132, 133, 141, 143, 144, 150, 154, 157, 161, 161, 162, 165, 169, 172, 173, 175, 177, 344, 360, 369, 374, 389, 561]}, "(ζ, ζ, 0)": {"ζ = 0": [-23, -23, 0, 0, 0, 53, 68, 68, 71, 71, 77, 77, 82, 82, 85, 86, 91, 91, 91, 97, 97, 103, 105, 105, 111, 111, 116, 123, 123, 125, 125, 135, 136, 138, 141, 146, 150, 150, 155, 155, 159, 159, 162, 162, 169, 175, 181, 182, 367, 367, 393, 394, 394, 563], "ζ = 1/3*": [-18, 43, 45, 45, 50, 50, 56, 56, 64, 72, 74, 77, 77, 77, 77, 78, 84, 95, 95, 98, 98, 100, 110, 110, 110, 110, 116, 116, 119, 119, 120, 131, 133, 144, 144, 146, 146, 149, 158, 158, 161, 166, 167, 171, 171, 173, 176, 176, 355, 355, 365, 365, 387, 561], "ζ = 1/2": [-25, 38, 40, 41, 51, 56, 61, 61, 61, 71, 72, 76, 77, 78, 83, 83, 83, 91, 94, 98, 98, 101, 101, 109, 112, 115, 115, 117, 117, 119, 122, 132, 133, 141, 143, 144, 150, 154, 157, 161, 161, 162, 165, 169, 172, 173, 175, 177, 344, 360, 369, 374, 389, 561]}, "(0, 0, ζ)": {"ζ = 0": [-23, -23, 0, 0, 0, 53, 68, 68, 71, 71, 77, 77, 82, 82, 85, 86, 91, 91, 91, 97, 97, 103, 105, 105, 111, 111, 116, 123, 123, 125, 125, 135, 136, 138, 141, 146, 150, 150, 155, 155, 159, 159, 162, 162, 169, 175, 181, 182, 367, 367, 393, 394, 394, 563], "ζ = 1/4*": [7, 7, 23, 23, 45, 47, 47, 68, 72, 72, 75, 75, 82, 82, 84, 88, 88, 88, 90, 94, 94, 105, 107, 107, 114, 114, 118, 120, 120, 122, 127, 127, 130, 138, 141, 145, 148, 148, 154, 154, 159, 159, 161, 161, 166, 172, 179, 181, 359, 359, 380, 380, 433, 550], "ζ = 1/2": [4, 4, 4, 4, 54, 54, 54, 54, 70, 70, 72, 72, 72, 72, 92, 92, 94, 94, 94, 94, 95, 95, 105, 105, 105, 105, 117, 117, 129, 129, 129, 129, 129, 129, 142, 142, 148, 148, 148, 148, 160, 160, 160, 160, 167, 167, 179, 179, 359, 359, 359, 359, 504, 504]}}, "density_of_states": {"bin_width_cm-1": 40, "percent_of_modes": [5, 19, 30, 20, 15, 0, 0, 0, 1, 7, 1, 1, 1, 1, 0], "percent_imaginary": 0.8}, "mean_frequency_cm-1": null, "zero_point_energy_meV_per_atom": null, "vibrational_entropy_J_per_K_mol_atoms": null, "isochoric_heat_capacity_J_per_K_mol_atoms": null}, "structure": {"cell": {"a": 8.504, "c": 6.538}, "sites": [["Tb", "4d", "1/3", "2/3", 0], ["Tb", "6g", 0.2206, 0, 0.25], ["Ge", "6g", 0.5893, 0, 0.25], ["C", "2b", 0, 0, 0]], "relaxed_in": "r²SCAN", "starting_structure": "a calculated one from the Materials Project"}, "ground_state": {"method": "r²SCAN", "program": "our DFT code", "energy_above_hull_meV_per_atom": 32, "magnetic_order_without_4f_moments": "none"}, "notes_on_the_results": {"notes": ["There are imaginary modes at 2 of the 4 wavevectors that were calculated. The lowest calculated mode is 25i cm⁻¹ at M. It has 72% of its kinetic energy on Tb and 28% on Ge. So the crystal, as calculated, would probably distort at 0 K, unless zero-point motion prevents it. Heat can make such a structure stable, which harmonic phonons can't show.", "The sums over the modes don't count as values, since they need every mode to be real. With every imaginary mode, which is 0.8% of all, taken as a real one of the same size, the sums over the zone give a mean frequency of 142 cm⁻¹, a zero-point energy of 26.4 meV per atom, and at 298 K an entropy of 40.5 and a heat capacity of 23.6 J/(K·mol of atoms). The lowest gap in the spectrum runs from 182 to 344 cm⁻¹."]}, "run_times": {"this_property": ["Our DFT code, r²SCAN single point, 52 runs: from 20 s (18 atoms, 288 k-points) to 25 min (36 atoms, 384 k-points) on 16 vCPUs, summing to 4.7 h.", "phonopy, phonon spectrum and thermal properties from given force constants (18 atoms): 4 s on 4 vCPUs (Intel Xeon).", "phonopy, phonon density of states from given force constants (18 atoms): 3 s on 4 vCPUs (Intel Xeon).", "phonopy, phonon dispersion from given force constants (18 atoms): 3 s on 4 vCPUs (Intel Xeon).", "Together these used 75 vCPU-hours."]}}